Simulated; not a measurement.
{"formula": "NbIr", "space_group": "P4/mmm", "property": "relaxed structure and ground state", "method": {"name": "vdW-DF2", "program": "VASP 6.6.1", "in_general": "The crystal is relaxed with density functional theory in VASP, a plane-wave PAW code, using vdW-DF2, a nonlocal van der Waals functional, with spin. DFT starts from a learned potential's guess (PET-MAD or PET-OMat) where that lies near the starting structure, and from the starting structure too where the guess goes far. A few collinear magnetic orders are tried wherever a moment survives, and the relaxation keeps the starting symmetry unless such an order lowers it. All this is at 0 K, for perfectly ordered crystals, without zero-point energy, spin–orbit coupling or a Hubbard U. VASP gives the energies, forces and stresses, and our own optimiser moves the atoms and the cell, with the stress corrected for the finite cutoff."}, "structure": {"cell": {"a": 2.944, "c": 3.979}, "sites": [["Nb", "1a", 0, 0, 0], ["Ir", "1d", 0.5, 0.5, 0.5]], "relaxed_in": "vdW-DF2", "starting_structure": "a measured one from the Crystallography Open Database", "before_relaxation": {"space_group": "P4/mmm", "cell": {"a": 2.848, "c": 3.863}, "sites": [["Nb", "1a", 0, 0, 0], ["Ir", "1d", 0.5, 0.5, 0.5]]}}, "values": {"volume_Å3_per_atom": 17.24, "density_g_per_cm3": 13.73, "formation_energy_eV_per_atom": -0.555, "band_gap_eV": 0.0, "magnetic_order": "none"}, "measured": ["Measured at an unlisted temperature: a = 2.848 Å and c = 3.863 Å (Giessen and Grant, Acta Crystallographica, 1964; COD 2310164). The relaxed volume is 10.1% larger."], "notes_on_the_results": {"notes": ["Relaxed NbIr: space group P4/mmm, 2 atoms in the primitive cell, 17.24 Å³ per atom, 13.73 g/cm³", "Neighbours: Nb has 8 Ir at 2.88 Å and 4 Nb at 2.94 Å [cuboctahedron]. Ir has 8 Nb at 2.88 Å and 4 Ir at 2.94 Å [cuboctahedron].", "Formation energy: −0.555 eV per atom, from bcc Nb (space group Im-3m) and fcc Ir (space group Fm-3m).", "Magnetism: no moments. No lower state came from starting with parallel or opposed spins.", "Band gap (vdW-DF2): none, so it is a metal. The density of states at the Fermi level, averaged over about 0.1 eV, is 0.90 per eV per atom."]}, "run_times": {"this_calculation": ["VASP, vdW-DF2 single point, 10 runs (light settings): from 15 s (2 atoms, 1,200 k-points) to 86 s (4 atoms, 600 k-points, spin-polarised) on 16 vCPUs, summing to 7.1 min.", "The learned potential PET-OMat, finite-difference Hessian to precondition DFT's relaxation, 2 runs (2 atoms): 11 to 12 s each on 4 vCPUs (Intel Xeon).", "VASP, vdW-DF2 relaxation, 2 runs (2 atoms): 85 s (1,280 k-points, 4 steps) and 85 s (3,042 k-points, 3 steps) on 16 vCPUs (AMD EPYC).", "VASP, vdW-DF2 single point with band energies (2 atoms, 1,210 k-points, bands at 288 k-points): 37 s on 16 vCPUs (Intel Xeon).", "Together these used 2.8 vCPU-hours."]}}